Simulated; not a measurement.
{"formula": "C4H12CuN2O4", "space_group": "P2_1/c", "property": "electric field gradients and quadrupole couplings", "method": {"name": "r²SCAN+rVV10", "program": "dft", "known_error": "In our tests on 74 crystals, none a known magnet or with a U, 83 quadrupole couplings lay typically 10% from the measured ones, but small ones can be far off, and in four salts with nearly degenerate d orbitals Fe's Mössbauer splittings were mostly 1.6 to 3 times too large."}, "notes": ["The gradients are for atoms at rest. Vzz is the tensor's principal value of largest size. A coupling is the size of eQVzz/h, for the isotope's tabulated quadrupole moment Q (Stone, IAEA, INDC(NDS)-0833, 2021). A site's number counts its element's sites in the structure's order.", "The gradients are those of the magnetic state, whose order, uneven filling of the orbitals or slight distortion can give a site a gradient or an asymmetry that the structure's symmetry forbids. Where it makes a site's atoms differ, the largest is given. An NQR line leaves out the hyperfine field of that order, which would split it.", "Our tests had no ²H, and no ¹⁴N in a molecule. Where water or a CH₃, NH₃ or NH₄ group turns, a measured coupling is an average, and can be far smaller.", "The remaining notes are on the crystal's structure and ground state.", "r²SCAN binds monovalent Cu in oxides too weakly against divalent Cu and the metal, by about 0.1 eV for each Cu atom in our test against measurement. So it makes Cu₂O unstable against CuO and Cu, though the real one is stable.", "Without a U, the gap in r²SCAN+rVV10 of a compound with moments on an open d shell can be several times too narrow.", "r²SCAN+rVV10 can choose the wrong magnetic order, or give one to a crystal that really has none."], "caution": "The crystal's structure or ground state is in some doubt; see the notes after the results.", "structure": {"cell": {"a": 5.342, "b": 10.172, "c": 7.052, "beta": 105.26}, "sites": [["N", "4e", 0.1027, 0.0137, 0.7536], ["H", "4e", 0.0093, 0.088, 0.6644], ["H", "4e", 0.0695, 0.5724, 0.1763], ["H", "4e", 0.298, 0.0324, 0.7861], ["H", "4e", 0.2901, 0.2426, 0.3718], ["H", "4e", 0.4323, 0.1711, 0.1987], ["H", "4e", 0.4989, 0.6049, 0.0612], ["Cu", "2a", 0, 0, 0], ["C", "4e", 0.3014, 0.7148, 0.5847], ["C", "4e", 0.466, 0.1958, 0.3542], ["O", "4e", 0.082, 0.7392, 1.0044], ["O", "4e", 0.3392, 0.5919, 0.6199]], "relaxed_in": "r²SCAN+rVV10", "starting_structure": "a measured one from the Crystallography Open Database"}, "values": {"sites": {"N": {"Vzz_1e21_V_per_m2": -4.14, "asymmetry": 0.19, "isotope": "14N", "quadrupole_coupling_size_MHz": 2.04, "highest_NQR_line_MHz": 1.63}, "H1": {"Vzz_1e21_V_per_m2": 3.07, "asymmetry": 0.08, "isotope": "2H", "quadrupole_coupling_size_MHz": 0.212, "highest_NQR_line_MHz": 0.163}, "H2": {"Vzz_1e21_V_per_m2": 3.26, "asymmetry": 0.08, "isotope": "2H", "quadrupole_coupling_size_MHz": 0.225, "highest_NQR_line_MHz": 0.173}, "H3": {"Vzz_1e21_V_per_m2": 3.07, "asymmetry": 0.08, "isotope": "2H", "quadrupole_coupling_size_MHz": 0.212, "highest_NQR_line_MHz": 0.164}, "H4": {"Vzz_1e21_V_per_m2": 2.74, "asymmetry": 0.04, "isotope": "2H", "quadrupole_coupling_size_MHz": 0.19, "highest_NQR_line_MHz": 0.144}, "H5": {"Vzz_1e21_V_per_m2": 2.8, "asymmetry": 0.03, "isotope": "2H", "quadrupole_coupling_size_MHz": 0.194, "highest_NQR_line_MHz": 0.147}, "H6": {"Vzz_1e21_V_per_m2": 2.84, "asymmetry": 0.03, "isotope": "2H", "quadrupole_coupling_size_MHz": 0.197, "highest_NQR_line_MHz": 0.149}, "Cu": {"Vzz_1e21_V_per_m2": 5.81, "asymmetry": 0.7, "Vzz_axis": "towards a neighbouring O", "isotope": "63Cu", "quadrupole_coupling_size_MHz": 30.9, "highest_NQR_line_MHz": 16.6}, "C1": {"Vzz_1e21_V_per_m2": 3.96, "asymmetry": 0.42}, "C2": {"Vzz_1e21_V_per_m2": 0.85, "asymmetry": 0.75}, "O1": {"Vzz_1e21_V_per_m2": -13.1, "asymmetry": 0.39, "isotope": "17O", "quadrupole_coupling_size_MHz": 8.08, "highest_NQR_line_MHz": 2.36}, "O2": {"Vzz_1e21_V_per_m2": 9.56, "asymmetry": 0.69, "isotope": "17O", "quadrupole_coupling_size_MHz": 5.92, "highest_NQR_line_MHz": 1.65}}}, "ground_state": {"method": "r²SCAN+rVV10", "program": "dft", "energy_above_hull_meV_per_atom": 79, "magnetic_order": "ferromagnetic", "kind_of_order_is_decided_in_this_method": false}, "notes_on_the_results": {"notes": ["By Löwdin's projections, Cu's d orbitals hold 9.34 electrons, and dxy + dx²−y² − (dxz + dyz)/2 − dz² is +0.24, with z along the axis of Vzz. These counts move charge from anions to cations, so they compare only between sites with like neighbours, and to about 0.03 electron. A positive imbalance makes Vzz more positive, but uneven p orbitals, which aren't counted, often outweigh it.", "The remaining notes are on the crystal's structure and ground state.", "Its volume ends 8% smaller and its cell's c ends 6% shorter than in the measured structure from which it began. The calculation leaves out thermal and zero-point expansion.", "The magnetic order is undecided, since the lowest states are too close to rank with confidence.", "The gap depends on the order: in r²SCAN+rVV10 and on the same k-points, another state, with opposed spins and no net moment, has a gap that is 0.16 eV wider."]}, "run_times": {"this_property": ["r²SCAN+rVV10 single point with electric field gradients (46 atoms, 120 k-points, spin-polarised): 45 s on 16 vCPUs (AMD EPYC).", "r²SCAN+rVV10 single point (46 atoms, 120 k-points, spin-polarised): 62 s on 16 vCPUs (AMD EPYC).", "Together these used 29 vCPU-minutes."]}}